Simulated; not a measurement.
{"formula": "Dy2O3", "space_group": "P-3m1", "property": "point defect", "of": {"defect": "C on O's site", "site": ["O", "1a", 0, 0, 0]}, "method": {"name": "HSE06 supercell at one k-point, with the atoms held where r²SCAN left them after a search in PBEsol, and corrected for its size", "program": "VASP 6.6.1, with our DFT code for the band gap and the permittivities, and pydefect 0.10.1 for the correction", "known_error": "Only two deep acceptors' levels were checked, which were 0.06 and 0.13 eV deeper than measured."}, "notes": ["The remaining notes are on the crystal's structure and ground state.", "Dy is calculated as trivalent, with its 4f electrons held in the core, so their moment and levels are left out. Its PAW file is pslibrary's, regenerated with an added f projector that was set by agreement with VASP.", "The gap in r²SCAN is usually too narrow, but the 4f levels that are left out, above all Pr's and Tb's, can really lie inside a wide gap, and make the real one narrower still."], "caution": "Some of these results are doubtful; see the notes after them.", "structure": {"cell": {"a": 3.656, "c": 5.808}, "sites": [["Dy", "2d", "1/3", "2/3", 0.2491], ["O", "1a", 0, 0, 0], ["O", "2d", "1/3", "2/3", 0.6459]], "relaxed_in": "r²SCAN", "starting_structure": "a calculated one from the Open Quantum Materials Database"}, "values": {"host_band_gap_eV": 5.75, "stable_charges": [4, 3, 1, 0, -1, -2], "further_charges_may_be_stable": true, "transition_levels": [{"charges": "+4/+3", "above_valence_band_eV": 2.38, "below_conduction_band_eV": 3.37}, {"charges": "+3/+1", "above_valence_band_eV": 2.67, "below_conduction_band_eV": 3.07}, {"charges": "+1/0", "above_valence_band_eV": 2.73, "below_conduction_band_eV": 3.02}, {"charges": "0/-1", "above_valence_band_eV": 2.76, "below_conduction_band_eV": 2.99}, {"charges": "-1/-2", "above_valence_band_eV": 3.53, "below_conduction_band_eV": 2.22}]}, "ground_state": {"method": "r²SCAN", "program": "our DFT code", "energy_above_hull_meV_per_atom": 44, "magnetic_order_without_4f_moments": "none"}, "notes_on_the_results": {"notes": ["Charges from +4 to −2 were calculated, in a supercell of 70 atoms whose images lie 9.7 Å apart. There, at one mean-value k-point, away from Γ, VASP relaxed 21 defect structures with PBEsol, and then, with r²SCAN, the best at each charge that the defect held. A relaxation stops, often at its first step in the second functional, once it is predicted to gain under 4 meV more in the first or 8 meV in the second, and that gain is counted. One that runs out of steps may have up to 50 meV left. The size correction (after Kumagai and Oba) uses a static permittivity of 18.4 to 18.8 by axis. Of two sites it is on the one that is lowest at a charge of −2, by 1.07 eV in PBEsol. Its other charges were started only there, and on another site its levels may differ.", "VASP then ran HSE06 on eight of the defect's structures and on the perfect cell, with the atoms held. Those are the states that were stable in r²SCAN or might become so, and the hybrid hasn't tested any other charge. The valence-band top is the perfect cell's highest level, moved by r²SCAN's step from its k-point to the true top, and the gap of 5.7 eV is HSE06's by our DFT code. The 4f electrons of Dy are held in the core, so any band edge, level or trapping that they would bring is left out.", "As the Fermi level rises through the gap, the defect's charge goes from +4 to +3, then +1, then 0, then −1, then −2. (+4/+3) lies 2.38 eV above the valence-band top and 3.37 eV below the conduction-band bottom. (+3/+1) lies 2.67 eV above the valence-band top and 3.07 eV below the conduction-band bottom. It takes more than one electron at once (negative U), and there the charge +2 lies 0.11 eV higher. (+1/0) lies 2.73 eV above the valence-band top and 3.02 eV below the conduction-band bottom. (0/−1) lies 2.76 eV above the valence-band top and 2.99 eV below the conduction-band bottom. (−1/−2) lies 3.53 eV above the valence-band top and 2.22 eV below the conduction-band bottom.", "Counting from the valence-band top, the study from r²SCAN's energies, in the same gap, has (+4/+3) at 2.29 eV; (+3/0) at 2.51 eV; (0/−1) at 2.75 eV; (−1/−2) at 3.60 eV.", "At a charge of −2, it has 6 Dy at 2.49 Å and 6 O at 3.04 Å, where O had 6 Dy at 2.56 Å and 6 O at 2.95 Å. At a charge of −1, with one unpaired electron and 56% of the atoms' spin on one C, it has 6 Dy at 2.55 Å and 6 O at 3.00 Å, where O had 6 Dy at 2.56 Å and 6 O at 2.95 Å. At a charge of 0, with two unpaired electrons and 58% of the atoms' spin on one C, it has 6 Dy at 2.61 Å and 6 O at 2.92 to 3.01 Å, where O had 6 Dy at 2.56 Å and 6 O at 2.95 Å. At a charge of +1, with one unpaired electron and 49% of the atoms' spin on one C, it has 6 O at 1.47 to 3.04 Å and 4 Dy at 2.45 to 2.68 Å, where O had 6 Dy at 2.56 Å and 6 O at 2.95 Å (of which 2 Dy are now 2.84 Å away), and lies 0.4 Å off the site, and 2 O atoms have moved 1.0 to 1.2 Å towards the defect's site. At a charge of +3, with one unpaired electron and 53% of the atoms' spin on one C, it has 6 O at 1.41 to 3.03 Å and 6 Dy at 2.62 to 2.74 Å, where O had 6 Dy at 2.56 Å and 6 O at 2.95 Å, and 2 O atoms have moved 1.5 to 1.6 Å towards the defect's site.", "No charge more positive than +4 was calculated, though it may reach one, so a level may be missing. Each charge's spin was chosen in PBEsol, at a k-point that splits degenerate levels, so a higher one may be the true one. Only the nearest neighbours are listed, so longer bonds may be left out.", "The charge 0 is stable by only 0.01 eV, which is within this method's error, so it may not be stable at all. HSE06 often makes so wide a gap too narrow, by a few tenths of an eV or, in the widest, by over 2 eV, so levels may lie further from one edge or both than is given, and one just inside the true gap may be missed.", "The remaining notes are on the crystal's structure and ground state.", "The crystal lies 44 meV per atom above another structure of this formula, one from the Materials Project in space group Ia-3."]}, "run_times": {"this_property": ["Our DFT code, r²SCAN single point (5 atoms, 196 k-points): 5 s on 4 vCPUs (AMD EPYC).", "Our DFT code, HSE06 single point with band energies (5 atoms, 100 k-points, bands at 3 k-points): 19 s on 16 vCPUs (AMD EPYC).", "Our DFT code, r²SCAN single point with band energies (5 atoms, 320 k-points, bands at 4 k-points): 5 s on 4 vCPUs (AMD EPYC).", "Our DFT code, r²SCAN DFPT Γ-point phonons, permittivity and Born charges with their ground state (5 atoms, 196 k-points, 256-point k-mesh for the field's response in a reduced basis, 864-point k-mesh for the sum of the electric susceptibility): 90 s on 4 vCPUs (AMD EPYC).", "pydefect, finite-size charge corrections, 37 runs: 2 to 4 s each on 4 vCPUs, summing to 93 s.", "Its runs, timed or not, include those on the perfect crystal, and the semilocal search for the defect's structures."]}}